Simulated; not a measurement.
{"formula": "BaZn2Al2", "space_group": "I4/mmm", "property": "optical response and colour of a metal", "method": {"name": "r²SCAN", "program": "dft", "known_error": "In our tests on 21 metals, its reflectance near 633 nm missed the measured one by 4 percentage points in the median, but by 19 to 28 in copper, TiN and AuAl₂, and in an earlier test by 38 in VN."}, "notes": ["The spectrum is that of independent particles, without local fields or spin–orbit coupling. The free electrons' damping isn't calculated, but taken as 0.1 eV. The transitions between bands are smeared by 0.1 eV, and their lifetimes, which would smooth peaks and dips, are left out.", "A reflectance is a flat surface's at normal incidence, and the colour is that of its mirror reflection in daylight. They and ε are means over polarisations. The film is free-standing and has that mean ε, and the sunlight is AM1.5G. The sphere is far smaller than the wavelength, and a value for a range is a mean over photon energy. The dip is the lowest clear local minimum from 390 to 750 nm, and its place is only rough.", "The lowest plasmon is taken as the first energy at which ε₁ rises through zero with an ε₂ under 2, or under 5 if that zero is sharp. The strongest peak of energy loss can lie far higher. Over 8 eV ε₁ often grazes zero, so the plasmon can be many eV wide, and another zero could have counted. Its energy hasn't been tested against measurement."], "caution": "The crystal's structure or ground state is in some doubt; see the notes after the results.", "structure": {"cell": {"a": 4.584, "c": 10.847}, "sites": [["Ba", "2a", 0, 0, 0], ["Zn", "4d", 0, 0.5, 0.25], ["Al", "4e", 0, 0, 0.3728]], "relaxed_in": "r²SCAN", "starting_structure": "a calculated one from the Open Quantum Materials Database"}, "values": {"unscreened_plasma_energy_of_free_electrons_eV": 5.42, "polarisation_of_plasmon_and_onset": "none, as they are those of the mean ε", "lowest_plasmon_eV": 11.23, "interband_onset_eV": null, "reflectance_percent": {"450 nm": 54, "550 nm": 54, "633 nm": 53, "650 nm": 52}, "permittivity_at_633_nm": {"ε1": -2.3, "ε2": 19}, "dip_in_reflectance": {"wavelength_nm": 480, "reflectance_percent": 51}, "interband_ε2": {"0.5 eV": 45, "0.75 eV": 24, "1 eV": 18, "1.25 eV": 18, "1.5 eV": 16, "2 eV": 18, "3 eV": 16, "5 eV": 4.1}, "plasmonic_quality_−ε1/ε2_at_633_nm": 0.12, "colour_CIELAB": {"L*": 78, "a*": 0, "b*": 0, "C*": 0}, "sunlight_absorbed_by_an_opaque_piece_percent": 39, "daylight_through_a_10_nm_film_percent": 25, "width_of_hyperbolic_range_eV": 0.0, "absorption_of_a_small_sphere_in_water_um2_per_um3": {"400 to 700 nm": 15, "700 to 1350 nm": 7.4}, "mean_interband_ε2_from_800_to_2500_nm": 22}, "ground_state": {"method": "r²SCAN", "program": "dft", "energy_above_hull_meV_per_atom": 52, "magnetic_order": "none"}, "notes_on_the_results": {"notes": ["The free electrons' plasma energy is 5.42 eV (5.4 across c and 5.5 along c). With the transitions between bands, the lowest plasmon lies at 11.23 eV, where the mean ε₁ rises through zero and ε₂, with the free electrons' part, is 0.44.", "The mean ε₂ of the transitions between bands is already over 1 at 0.3 eV, the lowest energy that is looked at, so no onset is given. A clear window, in which it stays under 1 just above the plasmon, is looked for only where the plasmon lies under 5 eV.", "At 633 nm, by axis, ε is −4.2 + 23i across c and 1.5 + 9.7i along c. Depending on the polarisation, it reflects 59% across c and 39% along c, a contrast of 21 points by the unrounded values.", "The absorption of a small sphere of it in water has no strong, clear peak between 0.5 and 5 eV, but rises to 128 μm² per μm³ by 5 eV. The sphere's plasmon needs ε₁ near −3.5 and a small ε₂.", "From 1.87 eV to 3.00 eV, ε₁ is negative for one polarisation and positive for another, and that is the widest of several such stretches. But to count as hyperbolic it has to be larger in size than ε₂ in both, and no such range is 0.05 eV wide. Within that stretch it comes nearest at 2.14 eV, where ε is −4.4 + 21i across c and 2.6 + 12i along c.", "The remaining notes are on the crystal's structure and ground state.", "Another structure of this formula, one built by analogy with a form of CaZn₂Al₂, in space group I4/mmm too but with its atoms arranged differently, lies 48 meV per atom below the crystal."]}, "run_times": {"this_property": ["r²SCAN single point with independent-particle optics (5 atoms, 512 k-points, 59 bands, k·p interpolation between the k-points): 33 s on 4 vCPUs (AMD EPYC)."]}}